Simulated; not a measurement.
{"series": "Permittivity and gap: Ruddlesden–Popper Sr₃Ti₂O₇ with 2 M for Ti in 2 formula units, in the lowest arrangement found, stress-free", "what_changes": "M", "about": "These values are gathered from the members' own records, and the series may have further members that aren't given here. A pair of members is compared in the methods that have both. The methods disagree on it if two put it in opposite orders, each by more than any stated margin, and it's otherwise too close to tell if one is within that margin. Signs are counted likewise. A percentage is null where the mean size is within the margin. Agreement between methods doesn't show that they're right.", "quantities": [{"quantity": "1000 over the mean static permittivity", "methods_and_checks": ["DFT in VASP at 0 K, in small ordered cells, from structures that the learned potential PET-MAD proposed. Each functional has its own relaxations. A ferroelectric cell's permittivity is that of one frozen domain. So a dopant or strain that makes it more polar can lower it here, and yet raise it at room temperature, by bringing the Curie point nearer. No such permittivity has a check against measurements. Of the checks against measurements that bear on such cells, r²SCAN+rVV10 passed 2 and missed 3, as the members' records say. It missed the check of changes with doping and alloying. A doped cell is one arrangement in one shape of cell, either of which can decide the sign of a change."], "members": [{"member": "Hf", "note": "As the cell repeats, its added Hf atoms form endless sheets of sites under 4 Å apart. By formal charges, its ions' shifts give a polarisation in µC/cm² of 5.8 in r²SCAN+rVV10, 8.4 in PBEsol and 6 in the LDA. Its own record lists a doubt.", "r²SCAN+rVV10": 17.2, "PBEsol": 26.6, "LDA": 20.9}, {"member": "Sn", "r²SCAN+rVV10": 41.1, "PBEsol": 36.1, "LDA": 39.6}, {"member": "Zr", "note": "By formal charges, its ions' shifts give a polarisation in µC/cm² of 0 in r²SCAN+rVV10, 0.8 in PBEsol and 1.2 in the LDA. Its own record lists a doubt.", "r²SCAN+rVV10": 21.9, "PBEsol": 17.3, "LDA": 20.8}], "agreement": {"margin": 0.5, "all methods": {"on_each_member's_sign": {"agree": 3, "disagree": 0}, "on_each_pair's_order": {"agree": 2, "disagree": 1}}, "PBEsol against r²SCAN+rVV10": {"on_each_member's_sign": {"agree": 3, "disagree": 0}, "on_each_pair's_order": {"agree": 2, "disagree": 1}, "mean_difference": -0.0667, "mean_absolute_difference_as_percent_of_the_mean_size": 23.7, "mean_absolute_difference_in_changes_between_members_as_percent_of_their_mean_size": 60.3}, "LDA against r²SCAN+rVV10": {"on_each_member's_sign": {"agree": 3, "disagree": 0}, "on_each_pair's_order": {"agree": 2, "disagree": 0, "too_close_to_tell": 1}, "mean_difference": 0.367, "mean_absolute_difference_as_percent_of_the_mean_size": 7.9, "mean_absolute_difference_in_changes_between_members_as_percent_of_their_mean_size": 21.8}}}, {"quantity": "the permittivity between fields of ±1 MV/cm along the most polarisable axis", "methods_and_checks": ["DFT in VASP at 0 K, in small ordered cells, from structures that the learned potential PET-MAD proposed. Each functional has its own relaxations. Of the checks against measurements that bear on such cells, r²SCAN+rVV10 passed none and missed 1, as the members' records say. A doped cell is one arrangement in one shape of cell, either of which can decide the sign of a change."], "members": [{"member": "Hf", "note": "As the cell repeats, its added Hf atoms form endless sheets of sites under 4 Å apart. The field switches it in r²SCAN+rVV10. Its own record lists a doubt.", "r²SCAN+rVV10": 126.0, "PBEsol": 53.9, "LDA": 117.0}, {"member": "Sn", "r²SCAN+rVV10": 27.6, "PBEsol": 32.3, "LDA": 29.0}, {"member": "Zr", "note": "Its own record lists a doubt.", "r²SCAN+rVV10": 55.7, "PBEsol": 75.3, "LDA": 61.5}], "agreement": {"margin": 1.7, "all methods": {"on_each_member's_sign": {"agree": 3, "disagree": 0}, "on_each_pair's_order": {"agree": 2, "disagree": 1}}, "PBEsol against r²SCAN+rVV10": {"on_each_member's_sign": {"agree": 3, "disagree": 0}, "on_each_pair's_order": {"agree": 2, "disagree": 1}, "mean_difference": -15.9, "mean_absolute_difference_as_percent_of_the_mean_size": 46.1, "mean_absolute_difference_in_changes_between_members_as_percent_of_their_mean_size": 93.2}, "LDA against r²SCAN+rVV10": {"on_each_member's_sign": {"agree": 3, "disagree": 0}, "on_each_pair's_order": {"agree": 3, "disagree": 0}, "mean_difference": -0.6, "mean_absolute_difference_as_percent_of_the_mean_size": 7.7, "mean_absolute_difference_in_changes_between_members_as_percent_of_their_mean_size": 15.0}}}, {"quantity": "the gap, in eV", "methods_and_checks": ["DFT in VASP at 0 K, in small ordered cells, from structures that the learned potential PET-MAD proposed. Each functional has its own relaxations, but for the hybrids and any G₀W₀, which are on the r²SCAN+rVV10 structures. Of the checks against measurements that bear on such cells, HSE06 passed 1 and missed none, as the members' records say. A doped cell is one arrangement in one shape of cell, either of which can decide the sign of a change."], "members": [{"member": "Hf", "note": "As the cell repeats, its added Hf atoms form endless sheets of sites under 4 Å apart. Its own record lists a doubt.", "r²SCAN+rVV10": 2.6, "PBEsol": 2.41, "LDA": 2.23, "HSE06": 3.73, "dielectric-dependent hybrid": 4.11}, {"member": "Sn", "r²SCAN+rVV10": 3.72, "PBEsol": 3.35, "LDA": 3.41, "HSE06": 5.04, "dielectric-dependent hybrid": 5.47}, {"member": "Zr", "note": "Its own record lists a doubt.", "r²SCAN+rVV10": 3.09, "PBEsol": 2.64, "LDA": 2.67, "HSE06": 4.22, "dielectric-dependent hybrid": 4.56}], "agreement": {"margin": 0.02, "all methods": {"on_each_member's_sign": {"agree": 3, "disagree": 0}, "on_each_pair's_order": {"agree": 3, "disagree": 0}}, "PBEsol against r²SCAN+rVV10": {"on_each_member's_sign": {"agree": 3, "disagree": 0}, "on_each_pair's_order": {"agree": 3, "disagree": 0}, "mean_difference": -0.337, "mean_absolute_difference_as_percent_of_the_mean_size": 10.7, "mean_absolute_difference_in_changes_between_members_as_percent_of_their_mean_size": 23.2}, "LDA against r²SCAN+rVV10": {"on_each_member's_sign": {"agree": 3, "disagree": 0}, "on_each_pair's_order": {"agree": 3, "disagree": 0}, "mean_difference": -0.367, "mean_absolute_difference_as_percent_of_the_mean_size": 11.7, "mean_absolute_difference_in_changes_between_members_as_percent_of_their_mean_size": 9.8}, "HSE06 against r²SCAN+rVV10": {"on_each_member's_sign": {"agree": 3, "disagree": 0}, "on_each_pair's_order": {"agree": 3, "disagree": 0}, "mean_difference": 1.19, "mean_absolute_difference_as_percent_of_the_mean_size": 38.0, "mean_absolute_difference_in_changes_between_members_as_percent_of_their_mean_size": 17.0}, "dielectric-dependent hybrid against r²SCAN+rVV10": {"on_each_member's_sign": {"agree": 3, "disagree": 0}, "on_each_pair's_order": {"agree": 3, "disagree": 0}, "mean_difference": 1.58, "mean_absolute_difference_as_percent_of_the_mean_size": 50.3, "mean_absolute_difference_in_changes_between_members_as_percent_of_their_mean_size": 25.0}}}]}